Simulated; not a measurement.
{"title": "Co-reactant's ligand exchange, on β-Si₃N₄(0001) with 6.0 NH₂ and 6.0 NH per nm²: first SiBr₄ binds at N–H and loses Br as HBr; and in this step NH₃ replaces the grafted group's Br with NH₂, releasing HBr", "sort": "co-reactant's ligand exchange", "process": "Steps of this sort occur in a co-reactant's half-cycle of atomic layer deposition. These molecules and this surface are one of many combinations that were calculated for comparison, and need not be a working process.", "equation": "N–SiBr₃* + NH₃ → N–SiBr₂(NH₂)* + HBr", "notation": "A star marks what is bound to the surface. The atoms before a grafted atom count the surface's hydrogens that its ligands have taken, and it may be bonded to more.", "surface": "β-Si₃N₄(0001) with 6.0 NH₂ and 6.0 NH per nm², carrying the product of N–H* + SiBr₄ → N–SiBr₃* + HBr. Its Si atom is bonded to one NH of the face's own", "molecules": ["SiBr₄, silicon tetrabromide", "NH₃, ammonia", "HBr, hydrogen bromide"], "series": [{"series": "on several surfaces: first SiBr₄ binds at X–H and loses Br as HBr; and in this step NH₃ replaces the grafted group's Br with NH₂, releasing HBr", "what_changes": "the surface", "here": "β-Si₃N₄(0001) with 6.0 NH₂ and 6.0 NH per nm²"}, {"series": "on β-Si₃N₄(0001) with 6.0 NH₂ and 6.0 NH per nm²: first SiL₄ binds at N–H and loses L as HL; and in this step NH₃ replaces the grafted group's L with NH₂, releasing HL", "what_changes": "the ligand L", "here": "Br"}], "method": {"slab": "The slab was cut from the bulk crystal, with five atomic planes. Its lowest layers are held at the bulk's places, and their cut bonds are capped with H. Its top was annealed with the learned potential PET-MAD-S 1.6, and r²SCAN+rVV10 then chose among several forms. The cell has r²SCAN+rVV10's own lattice constants. The crystal's own narrow channels run straight through the slab, to its held back. For this record DFT relaxed all but the 60 held atoms of the slab's 162 (Si₄₆N₆₉H₄₄Br₃), in a periodic cell of 13.16 by 13.16 Å at 120° (1.50 nm²) that is 25 Å high. Any DFT that went into making the slab beforehand, as for its lattice constants, was done in our DFT code, another plane-wave PAW code.", "dft": "Plane-wave PAW DFT in VASP 6.6.1, with a cutoff of 500 eV, the Γ point alone, Gaussian smearing of 0.01 eV and a dipole correction. Each gas is one molecule in a box, at the same cutoff. The PAW datasets are VASP's Br_GW, H_GW, N_GW_new and Si, whose projectors are applied in real space on slabs. Structures were converged on r²SCAN+rVV10's own forces, to 0.03 eV/Å unless a doubt says otherwise, by our optimiser, in which a learned potential only chooses the next point. Each energy is then a single point from a fresh start, with its total moment held at a whole number. Where a closed shell on a slab had orbitals that polarise easily, or a narrow gap, a start with opposed moments was tried too, and a triplet if that won, if the gap was narrow or, in r²SCAN+rVV10, if one atom had filled and empty levels close together. A molecule with a small gap was tried at other total moments. Other methods began from r²SCAN+rVV10's moments, and on a slab kept an open shell's total. The lowest state is given, and that search can miss a lower one. The values in HSE06-D3(BJ), rev-vdW-DF2 and RPBE are such single points on r²SCAN+rVV10's structures, and not those methods' own minima or saddles. RPBE has no dispersion term, so can put a state that dispersion binds, as it does a large adsorbed molecule, far too high. Short launches in RPBE start each run, seed its spins, and print the charges of r²SCAN+rVV10's orbitals, which they then hold still. Their energies and forces, of which VASP can warn, aren't used.", "search": "Paths were searched with the potential PET-MAD (PET-MAD-S 1.6, learned from r²SCAN without spin), with D3(BJ) added. From 12 choices of reacting atoms it relaxed 224 poses with the bonds half made, tried to climb from 36 of them to saddles, and drove the bonds from 20 other starts, and found 27 paths, repeats included. The choices were of these sorts: at the grafted Si, with the molecule's hydrogen going straight to the Br; at the grafted Si, with the proton brought to an NH bonded to two Si; at the grafted Si, with the proton brought to an NH₂ bonded to one Si. A second learned potential made 169 further searches for saddles and relaxed 200 poses of the adsorbed gas. The path that is given began as the second potential's proposal. 9 of the lowest paths were then tried in DFT. The record gives one that runs downhill from the gas if there is one, and otherwise the lowest, preferring those without side reactions. Each saddle has a negative curvature in DFT, and was followed down on both sides. A lower path, or another reaction altogether, may exist. Any barrier between the gas and the path's start wasn't searched for in DFT.", "clusters": "A value “on a cluster” is the slab's in HSE06-D3(BJ), plus the named method's less HSE06-D3(BJ)'s on H5Br3N2Si, which is cut from each structure around the reacting atoms, with H on its 1 cut bonds. A gas is its own cluster. Those runs are PySCF's, all-electron and scalar-relativistic (X2C), with density fitting and no counterpoise correction. The functionals are in x2c-TZVPPall with added diffuse functions, and the VV10 and rVV10 terms are evaluated on densities that were converged without them. CCSD(T) is on restricted Hartree–Fock orbitals in x2c-TZVPPall, with a frozen core, and without the empty natural orbitals that MP2 and HSE06 hardly fill. MP2 adds those orbitals and the step to x2c-QZVPPall with diffuse functions, without extrapolating. Whatever the cluster leaves out, such as most of a molecule's binding by dispersion, stays the hybrid's. As a test of the cut, the change from r²SCAN+rVV10 to HSE06-D3(BJ) in the reaction energy differs by 0.03 eV between cluster and slab, or 13% of that value. In six other cases, ωB97M-V's values on a cluster lay a mean 0.07 eV (6%) from its values on the whole slab in our DFT code, mostly binding more, and 0.19 eV (25%) for one adsorption.", "zero_point_terms": "They are harmonic, from the vibrations of 10 atoms at and around the reacting bonds, with all the others held. Each is for r²SCAN+rVV10's own states, and needn't suit a method whose value is between others. DFT's are from central differences of 0.03 Å, which soften the turning of an X–H, so that a free H₂'s or HF's reads up to about 200i cm⁻¹. "}, "known_errors": ["This sort of step missed our check against measurements. Against 4 measured apparent activation energies, of silanes with silica's OH and of water with Al–CH₃, with zero-point terms added, r²SCAN+rVV10 was off by 0.27 eV on average (31% of their mean size), and too low in 2. On the same structures the error was 0.26 eV (30%) in HSE06-D3(BJ), 0.28 eV (33%) in rev-vdW-DF2, 0.48 eV (56%) in RPBE. Of 5 differences over 0.3 eV between those cases, r²SCAN+rVV10 had the right sign in 3, and was off by 0.45 eV (55%) on average. One reference was measured in supercritical CO₂, and one is our slope through two measured rates. No barrier of a metal precursor, or on a nitride, was checked. As a rough test of energies, one molecule's ligand exchanges in r²SCAN+rVV10 released this share of a whole cycle's measured heat, which includes the film's condensation: 72% for Al₂O₃. These checks, and any counts of repeated searches, are from calculations in our DFT code, another code. On our DFT code's structures for 81 cases, VASP's barriers and energies differed from that code's by a mean 0.016 eV in r²SCAN+rVV10 (1.4% of their mean size), by 0.009 eV or less in HSE06-D3(BJ) and RPBE (under 1%), and by 0.031 eV in rev-vdW-DF2 (3%). In the 38 quickest of 64 cases that were repeated whole, r²SCAN+rVV10's values differed by a median 0.013 eV (1%). But three of those searches ended with another path or site, and had values up to fourfold, or 1.5 eV, apart.", "In 97 random steps of this kind, searched with one potential, a second search with twice the tries found a path more than 0.1 eV lower, or one with no barrier, in 16, where barriers averaged 0.9 eV. Three slower ones hadn't ended, and neither search can find a mechanism that wasn't among its routes.", "In our DFT code, a finer k-mesh moved barriers and reaction energies by under 0.01 eV on average (under 1%), and by 0.17 eV at most.", "Energies are electronic ones, extrapolated to no smearing, with no zero-point, thermal or entropy terms and no spin–orbit coupling. They hold for this slab and coverage, and the slab's size wasn't varied for this case."], "reacting_bonds": {"site_and_mechanism": "at the grafted Si, with the molecule's hydrogen going straight to the Br", "bonds_to_form": ["Si159–N163"], "bonds_to_break": ["N163–H164", "Si159–Br162"], "pairs_that_the_search_drew_together": ["H164–Br162"]}, "outcome": "Three saddles were found on the path. The path's largest rise is from the adsorbed complex to the products apart.", "values": [{"quantity": "barrier", "definition": "The energy of saddle 1 less that of the adsorbed complex. It's the path's largest rise from a minimum to a later saddle. The path itself starts 0.26 eV above the latter, and no barrier between those two was calculated. In RPBE, another of the path's saddles or minima gives a larger value, which is the one given.", "eV": null}, {"quantity": "saddle's energy from the gas", "definition": "The energy of saddle 1 less that of the reactants apart. It's negative where the saddle lies below the gas's level. In RPBE, another of the path's saddles or minima gives a larger value, which is the one given.", "eV": {"r²SCAN+rVV10": 0.15, "CCSD(T) on a cluster": 0.21, "HSE06-D3(BJ)": 0.17, "rev-vdW-DF2": 0.16, "RPBE": 0.74, "ωB97M-V on a cluster": 0.15}, "agreement": "The slab's 3 methods with dispersion agree on the sign, and span 0.02 eV, or 13% of r²SCAN+rVV10's value. RPBE, without dispersion, has the same sign as r²SCAN+rVV10.", "zero_point_term_to_add_eV": {"r²SCAN+rVV10": 0.09}}, {"quantity": "reverse barrier, out of an earlier well", "definition": "The energy of saddle 1 less that of intermediate 2. It's the largest such rise on the way back from the path's end. In RPBE, another of the path's saddles or minima gives a larger value, which is the one given. Intermediate 2 comes before the step's own change is complete, and from the path's end back to it the largest rise is only 0.01 eV in r²SCAN+rVV10.", "eV": {"r²SCAN+rVV10": 0.51, "CCSD(T) on a cluster": 0.38, "HSE06-D3(BJ)": 0.46, "rev-vdW-DF2": 0.42, "RPBE": 0.56, "ωB97M-V on a cluster": 0.37}, "agreement": "The slab's 3 methods with dispersion span 0.09 eV, or 18% of r²SCAN+rVV10's value.", "zero_point_term_to_add_eV": {"r²SCAN+rVV10": -0.01}}, {"quantity": "largest rise", "definition": "Each method's own largest rise from one state to a later one, between the reactants and the products, among the states that it calculated. In r²SCAN+rVV10 it's from the adsorbed complex to the products apart.", "eV": null}, {"quantity": "adsorption energy", "definition": "The energy of the adsorbed complex less that of the reactants apart. It's negative where the gas binds. In that state Si159–N163 formed already, though none of the step's bonds has parted. Only places near the reacting sites were searched.", "eV": {"r²SCAN+rVV10": -0.45, "CCSD(T) on a cluster": -0.33, "HSE06-D3(BJ)": -0.4, "rev-vdW-DF2": -0.38, "RPBE": 0.16, "ωB97M-V on a cluster": -0.37}, "agreement": "The slab's 3 methods with dispersion agree on the sign, and span 0.07 eV, or 16% of r²SCAN+rVV10's value. RPBE, without dispersion, has the opposite sign to r²SCAN+rVV10.", "zero_point_term_to_add_eV": {"r²SCAN+rVV10": 0.18}}, {"quantity": "reaction energy", "definition": "The energy of the products apart less that of the reactants apart. It's negative where the step releases energy. The surface after was relaxed from this path's end, and may not be in its lowest form.", "eV": {"r²SCAN+rVV10": 0.26, "CCSD(T) on a cluster": 0.26, "HSE06-D3(BJ)": 0.34, "rev-vdW-DF2": 0.3, "RPBE": 0.28, "ωB97M-V on a cluster": 0.27}, "agreement": "The slab's 3 methods with dispersion agree on the sign, and span 0.08 eV, or 31% of r²SCAN+rVV10's value. RPBE, without dispersion, has the same sign as r²SCAN+rVV10.", "zero_point_term_to_add_eV": {"r²SCAN+rVV10": -0.07}}, {"quantity": "reaction energy to the lowest product found", "definition": "The same equation's energy, to the lowest product of a separate search over sites and conformers, which a learned potential proposed and DFT relaxed. No path to that product was calculated. This case's series take this value. Its route or site, before it relaxed: at the grafted Si, with the proton brought to an NH₂ bonded to one Si. In it N151 is bonded to H157, H154 and Si92; Si159 is bonded to N134, N163, Br160 and Br162; N163 is bonded to H165, H166 and Si159.", "eV": {"r²SCAN+rVV10": 0.2, "HSE06-D3(BJ)": 0.28, "rev-vdW-DF2": 0.24, "RPBE": 0.16}, "agreement": "The slab's 3 methods with dispersion agree on the sign, and span 0.08 eV, or 40% of r²SCAN+rVV10's value. RPBE, without dispersion, has the same sign as r²SCAN+rVV10."}, {"quantity": "reaction energy before anything leaves", "definition": "The energy of the path's end less that of the reactants apart.", "eV": {"r²SCAN+rVV10": -0.09, "CCSD(T) on a cluster": -0.07, "HSE06-D3(BJ)": -0.05, "rev-vdW-DF2": -0.04, "RPBE": 0.28, "ωB97M-V on a cluster": -0.07}, "agreement": "The slab's 3 methods with dispersion agree on the sign, and span 0.05 eV. RPBE, without dispersion, has the opposite sign to r²SCAN+rVV10.", "zero_point_term_to_add_eV": {"r²SCAN+rVV10": -0.04}}, {"quantity": "desorption energy of what leaves", "definition": "The energy of the products apart less that of the path's end. It includes the surface's relaxation afterwards, and no barrier to it was searched for.", "eV": {"r²SCAN+rVV10": 0.36, "CCSD(T) on a cluster": 0.34, "HSE06-D3(BJ)": 0.39, "rev-vdW-DF2": 0.34, "RPBE": 0.01, "ωB97M-V on a cluster": 0.34}, "agreement": "The slab's 3 methods with dispersion agree on the sign, and span 0.05 eV, or 14% of r²SCAN+rVV10's value.", "zero_point_term_to_add_eV": {"r²SCAN+rVV10": -0.03}}], "rate_constants": {"about": "log₁₀ of rates in s⁻¹ over one saddle at one site, by harmonic transition-state theory. Each takes its method's energies, and r²SCAN+rVV10's quantum vibrations of the atoms that the zero-point terms cover, with those under 50 cm⁻¹ raised to that. The spread is that of the methods with dispersion. It isn't the whole error, since tunnelling, other paths, anharmonic motion and the other atoms' entropy are left out. None is given where a barrier is too low for the theory, or from a molecule that the method binds by under 3kT. They haven't been checked against measurements, and aren't rates of growth or etching.", "tables": [{"of": "From the gas over saddle 1. It's for a free site and an ideal gas at 1 Torr, and holds while adsorbed molecules mostly desorb again. None is given where they would mostly fill the site. In RPBE another saddle or minimum gives a larger rise, so there the step is probably slower. The products lie above this saddle, so the whole step can be far slower.", "rates": [{"celsius": 100, "log10_per_second": {"r²SCAN+rVV10": -0.9, "CCSD(T) on a cluster": -1.7, "HSE06-D3(BJ)": -1.1, "rev-vdW-DF2": -1.1, "RPBE": -7.6, "ωB97M-V on a cluster": -0.9}, "spread_in_decades": 0.8}, {"celsius": 200, "log10_per_second": {"r²SCAN+rVV10": -0.2, "CCSD(T) on a cluster": -0.8, "HSE06-D3(BJ)": -0.4, "rev-vdW-DF2": -0.4, "RPBE": -5.5, "ωB97M-V on a cluster": -0.2}, "spread_in_decades": 0.6}, {"celsius": 300, "log10_per_second": {"r²SCAN+rVV10": 0.2, "CCSD(T) on a cluster": -0.3, "HSE06-D3(BJ)": 0.1, "rev-vdW-DF2": 0.1, "RPBE": -4.1, "ωB97M-V on a cluster": 0.3}, "spread_in_decades": 0.6}, {"celsius": 400, "log10_per_second": {"r²SCAN+rVV10": 0.6, "CCSD(T) on a cluster": 0.2, "HSE06-D3(BJ)": 0.5, "rev-vdW-DF2": 0.5, "RPBE": -3.1, "ωB97M-V on a cluster": 0.6}, "spread_in_decades": 0.4}]}, {"of": "Backwards from intermediate 2 over saddle 1. In RPBE another saddle or minimum gives a larger rise, so there the step is probably slower.", "rates": [{"celsius": 100, "log10_per_second": {"r²SCAN+rVV10": 6.0, "CCSD(T) on a cluster": 7.7, "HSE06-D3(BJ)": 6.7, "rev-vdW-DF2": 7.2, "RPBE": null, "ωB97M-V on a cluster": 7.9}, "spread_in_decades": 1.9}, {"celsius": 200, "log10_per_second": {"r²SCAN+rVV10": 7.6, "CCSD(T) on a cluster": 8.9, "HSE06-D3(BJ)": 8.1, "rev-vdW-DF2": 8.5, "RPBE": null, "ωB97M-V on a cluster": 9.1}, "spread_in_decades": 1.5}, {"celsius": 300, "log10_per_second": {"r²SCAN+rVV10": 8.6, "CCSD(T) on a cluster": 9.7, "HSE06-D3(BJ)": 9.0, "rev-vdW-DF2": 9.4, "RPBE": null, "ωB97M-V on a cluster": 9.8}, "spread_in_decades": 1.2}, {"celsius": 400, "log10_per_second": {"r²SCAN+rVV10": 9.4, "CCSD(T) on a cluster": 10.3, "HSE06-D3(BJ)": 9.7, "rev-vdW-DF2": 10.0, "RPBE": null, "ωB97M-V on a cluster": 10.4}, "spread_in_decades": 1.0}]}]}, "notes": ["HSE06-D3(BJ)'s exact exchange is on VASP's coarser grid (PRECFOCK = Fast). "], "states": {"about": "All of these are r²SCAN+rVV10's, unless a key names another method. An atom's number is its place in the cell, and a bonded neighbour is any atom within about 1.3 times the sum of the covalent radii, which at a saddle can be a mere contact. Energies count from the surface before the step, with any arriving gas far away. An imaginary wavenumber is from DFT's curvature along a direction that the optimiser's model gave, so its size is roughly a lower limit. Stiff vibrations are the harmonic ones above 1300 cm⁻¹, of the atoms around the reacting bonds alone. A slab's gap and edges are those of the whole thin slab at its k-points, surface states and underside included, so they aren't the material's own. Where a molecule has no bound empty level, its LUMO is a state of its box. The dipole is the whole cell's, and is positive where its positive end is on top. Bader's charges are from VASP's smooth valence density, in basins that critic2 found, and in tests lay up to 0.23 e from those of our DFT code (about 6% of Si's, and 10% of H's). ", "in_order": [{"state": "the surface before the step", "is": "a minimum", "lengths_Å": {"Si159–Br162": 2.22}, "stiff_vibrations_per_cm": [2934], "bonded_neighbours_Å": {"Si159": "N134 1.66, Br162 2.22, Br160 2.22, Br161 2.23", "Br162": "Si159 2.22"}, "bader_charges_e": {"Si159": 2.75, "Br162": -0.69}, "gap_eV": {"r²SCAN+rVV10": 3.26, "HSE06-D3(BJ)": 4.0}, "band_edges_from_the_vacuum_eV": {"r²SCAN+rVV10": {"highest_filled": -4.89, "lowest_empty": -1.62}, "HSE06-D3(BJ)": {"highest_filled": -5.5, "lowest_empty": -1.5}}, "dipole_e_Å": 0.22}, {"state": "the arriving gas", "is": "a molecule of NH₃", "lengths_Å": {"N163–H164": 1.01}, "stiff_vibrations_per_cm": [1663, 1665, 3449, 3570, 3574], "bonded_neighbours_Å": {"N163": "H165 1.01, H164 1.01, H166 1.01", "H164": "N163 1.01"}, "bader_charges_e": {"N163": -1.23, "H164": 0.41}, "homo_lumo_gap_eV": {"r²SCAN+rVV10": 6.21, "HSE06-D3(BJ)": 6.75}}, {"state": "the adsorbed complex", "is": "a minimum off the path, the lowest that was found with the gas whole, which may lie at another site", "energy_eV": -0.45, "lengths_Å": {"N163–H164": 1.03, "N163–Si159": 1.93, "H166–N142": 1.88}, "stiff_vibrations_per_cm": [1454, 1633, 1653, 2961, 3198, 3317, 3491], "bonded_neighbours_Å": {"N142": "H148 1.01, H146 1.02, Si89 1.74", "Si159": "N134 1.71, N163 1.93, Br160 2.30, Br161 2.31, Br162 2.43", "N163": "H165 1.02, H164 1.03, H166 1.05, Si159 1.93", "H164": "N163 1.03", "H166": "N163 1.05"}, "bader_charges_e": {"N142": -1.64, "Si159": 2.75, "N163": -1.5, "H164": 0.51, "H166": 0.52, "sum over the atoms from the gas": -0.01}, "gap_eV": {"r²SCAN+rVV10": 3.48, "HSE06-D3(BJ)": 4.25}, "dipole_e_Å": -0.25}, {"state": "the path's start", "is": "a minimum", "energy_eV": -0.2, "lengths_Å": {"Si159–N163": 4.8, "N163–H164": 1.01, "Si159–Br162": 2.21, "H164–Br162": 4.16}}, {"state": "saddle 1", "is": "a saddle", "energy_eV": 0.15, "lengths_Å": {"Si159–N163": 2.79, "N163–H164": 1.02, "Si159–Br162": 2.24, "H164–Br162": 3.34}, "angles_deg": {"H164–N163–Si159": 102, "Br162–Si159–N163": 74}, "stiff_vibrations_per_cm": [1640, 1673, 3104, 3305, 3510, 3583], "bonded_neighbours_Å": {"Si159": "N134 1.68, Br162 2.24, Br160 2.24, Br161 2.28", "Br162": "Si159 2.24", "N163": "H166 1.01, H164 1.02, H165 1.02", "H164": "N163 1.02"}, "bader_charges_e": {"Si159": 2.72, "Br162": -0.68, "N163": -1.31, "H164": 0.42}, "gap_eV": {"r²SCAN+rVV10": 3.14, "HSE06-D3(BJ)": 3.9}, "dipole_e_Å": 0.17}, {"state": "intermediate 1", "is": "a minimum", "energy_eV": -0.32, "lengths_Å": {"Si159–N163": 1.95, "N163–H164": 1.02, "Si159–Br162": 2.31, "H164–Br162": 2.91}}, {"state": "saddle 2", "is": "a saddle", "energy_eV": 0.06, "lengths_Å": {"Si159–N163": 1.87, "N163–H164": 1.03, "Si159–Br162": 2.85, "H164–Br162": 2.4}, "angles_deg": {"H164–N163–Si159": 109, "Br162–Si159–N163": 75}, "stiff_vibrations_per_cm": [1305, 1393, 1580, 1644, 2572, 2994, 3313, 3464], "bonded_neighbours_Å": {"Si159": "N134 1.66, N163 1.87, Br161 2.23, Br160 2.31, Br162 2.85", "Br162": "Si159 2.85", "N163": "H165 1.02, H164 1.03, H166 1.07, Si159 1.87", "H164": "N163 1.03"}, "bader_charges_e": {"Si159": 2.78, "Br162": -0.71, "N163": -1.54, "H164": 0.51}, "gap_eV": {"r²SCAN+rVV10": 3.21, "HSE06-D3(BJ)": 3.96}, "dipole_e_Å": 0.24}, {"state": "intermediate 2", "is": "a minimum", "energy_eV": -0.36, "lengths_Å": {"Si159–N163": 1.82, "N163–H164": 1.1, "Si159–Br162": 4.12, "H164–Br162": 2.04}, "stiff_vibrations_per_cm": [1359, 1420, 1513, 1615, 2197, 2716, 3067, 3476], "bonded_neighbours_Å": {"Si159": "N134 1.65, N163 1.82, Br161 2.19, Br160 2.22", "Br162": "none", "N163": "H165 1.02, H166 1.04, H164 1.10, Si159 1.82", "H164": "N163 1.10"}, "bader_charges_e": {"Si159": 2.86, "Br162": -0.76, "N163": -1.57, "H164": 0.52}, "gap_eV": {"r²SCAN+rVV10": 3.64, "HSE06-D3(BJ)": 4.33}, "dipole_e_Å": -0.04}, {"state": "saddle 3", "is": "a saddle", "energy_eV": -0.09, "lengths_Å": {"Si159–N163": 1.69, "N163–H164": 2.97, "Si159–Br162": 4.81, "H164–Br162": 1.43}, "angles_deg": {"H164–N163–Si159": 91, "Br162–Si159–N163": 56}, "stiff_vibrations_per_cm": [1331, 1581, 2531, 2941, 3323, 3605], "bonded_neighbours_Å": {"Si159": "N134 1.67, N163 1.69, Br160 2.25, Br161 2.25", "Br162": "H164 1.43", "N163": "H165 1.01, H166 1.02, Si159 1.69", "H164": "Br162 1.43"}, "bader_charges_e": {"Si159": 2.89, "Br162": -0.18, "N163": -1.7, "H164": 0.17}, "gap_eV": {"r²SCAN+rVV10": 3.78, "HSE06-D3(BJ)": 4.36}, "dipole_e_Å": 0.19}, {"state": "the path's end", "is": "a minimum", "energy_eV": -0.09, "lengths_Å": {"Si159–N163": 1.69, "N163–H164": 3.26, "Si159–Br162": 4.85, "H164–Br162": 1.44}, "stiff_vibrations_per_cm": [1338, 1580, 2414, 2919, 3307, 3616], "bonded_neighbours_Å": {"Si159": "N134 1.66, N163 1.69, Br160 2.25, Br161 2.26", "Br162": "H164 1.44", "N163": "H165 1.01, H166 1.02, Si159 1.69", "H164": "Br162 1.44"}, "bader_charges_e": {"Si159": 2.89, "Br162": -0.21, "N163": -1.72, "H164": 0.18}, "gap_eV": {"r²SCAN+rVV10": 3.77, "HSE06-D3(BJ)": 4.35}, "dipole_e_Å": 0.18}, {"state": "the surface after the step", "is": "a minimum", "lengths_Å": {"Si159–N163": 1.69}, "stiff_vibrations_per_cm": [1328, 1579, 2973, 3326, 3619], "bonded_neighbours_Å": {"Si159": "N134 1.67, N163 1.69, Br161 2.24, Br160 2.26", "N163": "H165 1.01, H166 1.02, Si159 1.69"}, "bader_charges_e": {"Si159": 2.89, "N163": -1.71}, "gap_eV": {"r²SCAN+rVV10": 3.87, "HSE06-D3(BJ)": 4.4}, "band_edges_from_the_vacuum_eV": {"r²SCAN+rVV10": {"highest_filled": -4.85, "lowest_empty": -0.98}, "HSE06-D3(BJ)": {"highest_filled": -5.47, "lowest_empty": -1.07}}, "dipole_e_Å": 0.25}, {"state": "the leaving gas", "is": "a molecule of HBr", "lengths_Å": {"H164–Br162": 1.42}, "stiff_vibrations_per_cm": [2648], "bonded_neighbours_Å": {"Br162": "H164 1.42", "H164": "Br162 1.42"}, "bader_charges_e": {"Br162": -0.13, "H164": 0.13}, "homo_lumo_gap_eV": {"r²SCAN+rVV10": 6.78, "HSE06-D3(BJ)": 7.31}}]}, "structures": {"about": "Positions in Å of the reacting groups and the atoms that hold them, with the vacuum along +z. The slab is periodic in its plane, so two bonded atoms may be printed a cell apart. The minima and saddles are r²SCAN+rVV10's.", "the path's start": "N134 1.97 8.84 14.38; Si159 2.00 8.97 16.04; Br160 0.25 10.05 16.91; Br161 3.78 10.05 16.83; Br162 2.06 6.97 16.96; N163 -1.85 6.16 16.57; H164 -2.02 6.41 17.54; H165 -2.03 6.98 16.00; H166 -2.52 5.45 16.31", "saddle 1": "N134 1.95 8.84 14.43; Si159 2.14 8.98 16.09; Br160 0.77 10.38 17.19; Br161 4.09 10.07 16.57; Br162 2.71 7.05 17.07; N163 -0.23 7.55 16.42; H164 -0.53 7.84 17.35; H165 -1.01 7.72 15.78; H166 -0.06 6.55 16.46", "saddle 2": "N134 1.91 8.87 14.38; Si159 1.89 8.92 16.04; Br160 -0.12 9.85 16.72; Br161 3.13 10.34 17.23; Br162 4.30 7.42 16.07; N163 1.38 7.23 16.64; H164 2.20 6.75 17.03; H165 0.62 7.28 17.32; H166 1.04 6.62 15.82", "saddle 3": "N134 1.98 8.83 14.35; Si159 2.02 8.81 16.01; Br160 0.38 10.04 16.92; Br161 3.87 9.76 16.87; Br162 6.02 6.43 17.24; N163 2.04 7.20 16.52; H164 5.01 7.19 16.58; H165 2.06 6.96 17.50; H166 1.47 6.54 15.98", "the path's end": "N134 1.97 8.82 14.35; Si159 2.02 8.78 16.01; Br160 0.44 10.09 16.94; Br161 3.92 9.66 16.88; Br162 6.09 6.44 17.21; N163 1.97 7.17 16.51; H164 5.19 7.51 16.86; H165 2.03 6.91 17.48; H166 1.40 6.52 15.96"}, "run_times": ["search for the lowest product with the learned potential PET-MAD and D3(BJ), 2 runs (164 to 166 atoms): 648 to 799 s each on 16 vCPUs (AMD EPYC).", "first guesses at the step's saddles with the learned potential PET-MAD and D3(BJ), 2 runs (164 to 166 atoms): 954 to 996 s each on 16 vCPUs (AMD EPYC).", "relaxations with a learned potential, and not DFT, 3 runs (162 to 166 atoms): 34 to 39 s each on one shared H100.", "checks of the proposed structures with the learned potential PET-MAD and D3(BJ), 3 runs (164 to 166 atoms): 44 to 183 s each on 8 vCPUs (AMD EPYC, Intel Xeon).", "search for the step's paths with the learned potential PET-MAD and D3(BJ) (166 atoms): 14,511 s on 16 vCPUs (AMD EPYC).", "searches for saddles and their ends with a learned potential, and not DFT, 3 runs (166 atoms): 19 to 483 s each on one shared H100.", "single points of a molecule or a capped cluster in HSE06-D3(BJ), ωB97M-V, r²SCAN+rVV10, in a triple-zeta basis, in PySCF, 10 runs (2 to 11 atoms): 7 to 97 s each on 8 vCPUs (AMD EPYC, Intel Xeon).", "CCSD(T) of a molecule or a capped cluster in a triple-zeta basis, with MP2 in a quadruple-zeta one, in PySCF, 7 runs (7 to 11 atoms): 130 to 315 s each on 16 vCPUs (AMD EPYC).", "CCSD(T) of a molecule or a capped cluster in a triple-zeta basis, with MP2 in a quadruple-zeta one, in PySCF, 3 runs (2 to 9 atoms): 7 to 163 s each on 8 vCPUs (Intel Xeon)."]}